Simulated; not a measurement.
{"material": "amorphous Dy₀.₇Hf₀.₃O₁.₂N₀.₃ on GaN", "family": "amorphous insulators on GaN and silicon carbide", "design": {"channel": "GaN", "host": "Dy", "guest": "Hf", "share": 0.3, "nitrogen": 0.2}, "what": "one periodic stack of amorphous Dy₀.₇Hf₀.₃O₁.₂N₀.₃ and GaN(0001), with two interfaces", "formula": "Dy30Ga120Hf13H18N134O59", "method": "Quenched from the melt with the learned potential PET-MAD, and partly relaxed in r²SCAN (our DFT code) with the channel's inner planes held. The barriers use this stack's line-up, HSE06 edges for the channel, and dielectric-dependent PBE0 edges for the vibrating glass. The channel is two mirrored halves, whose backs are capped with hydrogen and face each other across a gap.", "check_against_measurements": {"summary": "Barriers for holes were compared with 18 photoemission values from three groups, mostly of simple oxides on GaN. A change of insulator within one group's values was 0.63 eV off, against 1.03 eV for predicting no change, but among the metal oxides alone it was hardly better than predicting no change. Barriers for electrons failed the same check (1.6 eV off, no better than no change), and oxynitrides, the interface's own dipole and the other properties are unchecked.", "properties": {"barrier for holes": {"bar": "missed, with an error in a change of 0.63 eV, where 0.5 was allowed and predicting no change gives 1.03", "least_change_taken_as_resolved": "0.65 eV"}}, "failed": {"barrier for electrons": "an error in a change of 1.63 eV, against a bar of 0.50 and 1.60 for predicting no change"}}, "known_limit": "Against 12 measured cases on GaN and SiC, ten of this method's conduction edges were within about 0.8 eV, as often high as low. MgO's was about 3 eV too low, and that of an oxide of Al and Ti 1.5 eV too high. So a change in the barrier for electrons between insulators was no better than predicting none. Where our DFT code holds a lanthanide's 4f shell in the core, it uses pslibrary's PAW files with an added f projector. That projector was set by agreement with VASP, so a repeat in VASP isn't wholly independent.", "caveats": ["The learned potential treated Dy as Y. DFT has Dy with its 4f shell in the core, so the edges leave out any 4f levels.", "By our own rule, a cell is partly crystallised if its cations' strongest Bragg peak is over half a perfect crystal's. Glassy ones have 0.15 to 0.4 of it, and some lie between.", "The hybrid's gaps of these glasses can miss those of real films by about 2 eV either way. Silica's is 9.9 eV against a measured 8.9 (Afanas'ev and Stesmans, 2000), and MgO's barriers on GaN are 2.3 eV for holes and 0.1 for electrons, against a measured 1.2 and 2.8 (Supardan and colleagues, 2019)."], "quench_ps": 13.8, "partly_crystallised": false, "strongest_bragg_peak_of_the_cations": 0.279, "barriers_ev": {"electrons": 0.686, "holes": 0.395}, "r2scan_gap_at_one_k_point_ev": 1.62, "largest_force_left_ev_angstrom": 0.206, "structure_from_learned_potential": {"lattice_angstrom": [[9.567, 5.524, 0.0], [-9.567, 5.524, 0.0], [0.0, 0.0, 48.401]], "sites_fractional": [["Ga", 0.9961, 0.4996, 0.5812], ["Ga", 0.1459, 0.8209, 0.5802], ["Ga", 0.9976, 0.0005, 0.5803], ["Ga", 0.1653, 0.3311, 0.5789], ["Ga", 0.3286, 0.6686, 0.5784], ["Ga", 0.3175, 0.1505, 0.582], ["Ga", 0.5009, 0.4998, 0.5732], ["Ga", 0.664, 0.8336, 0.5807], ["Ga", 0.4962, 0.9999, 0.5785], ["Ga", 0.6556, 0.3274, 0.5808], ["Ga", 0.861, 0.677, 0.5828], ["Ga", 0.8302, 0.1674, 0.5816], ["N", 0.1603, 0.6618, 0.5658], ["N", 0.3231, 0.9897, 0.5669], ["N", 0.1637, 0.1658, 0.5664], ["N", 0.3334, 0.5016, 0.5663], ["N", 0.4982, 0.8324, 0.5662], ["N", 0.488, 0.3247, 0.5674], ["N", 0.6744, 0.6671, 0.5696], ["N", 0.8298, 0.0008, 0.5674], ["N", 0.6644, 0.1671, 0.5664], ["N", 0.8261, 0.4952, 0.5681], ["N", 0.9966, 0.8426, 0.5632], ["N", 0.9985, 0.3323, 0.5671], ["Ga", 0.165, 0.6662, 0.526], ["Ga", 0.331, 0.998, 0.5265], ["Ga", 0.166, 0.1655, 0.5262], ["Ga", 0.3317, 0.5001, 0.5252], ["Ga", 0.5002, 0.8336, 0.526], ["Ga", 0.4984, 0.3299, 0.5259], ["Ga", 0.6712, 0.6695, 0.5266], ["Ga", 0.834, 0.0009, 0.5268], ["Ga", 0.6673, 0.1669, 0.5262], ["Ga", 0.8327, 0.4998, 0.5271], ["Ga", 0.9999, 0.8348, 0.5248], ["Ga", 0.9991, 0.3331, 0.5266], ["N", 0.0, 0.5, 0.5128], ["N", 0.1667, 0.8333, 0.5128], ["N", 0.0, 0.0, 0.5128], ["N", 0.1667, 0.3333, 0.5128], ["N", 0.3333, 0.6667, 0.5128], ["N", 0.3333, 0.1667, 0.5128], ["N", 0.5, 0.5, 0.5128], ["N", 0.6667, 0.8333, 0.5128], ["N", 0.5, 0.0, 0.5128], ["N", 0.6667, 0.3333, 0.5128], ["N", 0.8333, 0.6667, 0.5128], ["N", 0.8333, 0.1667, 0.5128], ["Ga", 0.0, 0.5, 0.4724], ["Ga", 0.1667, 0.8333, 0.4724], ["Ga", 0.0, 0.0, 0.4724], ["Ga", 0.1667, 0.3333, 0.4724], ["Ga", 0.3333, 0.6667, 0.4724], ["Ga", 0.3333, 0.1667, 0.4724], ["Ga", 0.5, 0.5, 0.4724], ["Ga", 0.6667, 0.8333, 0.4724], ["Ga", 0.5, 0.0, 0.4724], ["Ga", 0.6667, 0.3333, 0.4724], ["Ga", 0.8333, 0.6667, 0.4724], ["Ga", 0.8333, 0.1667, 0.4724], ["N", 0.1667, 0.6667, 0.4591], ["N", 0.3333, 1.0, 0.4591], ["N", 0.1667, 0.1667, 0.4591], ["N", 0.3333, 0.5, 0.4591], ["N", 0.5, 0.8333, 0.4591], ["N", 0.5, 0.3333, 0.4591], ["N", 0.6667, 0.6667, 0.4591], ["N", 0.8333, 1.0, 0.4591], ["N", 0.6667, 0.1667, 0.4591], ["N", 0.8333, 0.5, 0.4591], ["N", 0.0, 0.8333, 0.4591], ["N", 1.0, 0.3333, 0.4591], ["Ga", 0.1667, 0.6667, 0.4187], ["Ga", 0.3333, 1.0, 0.4187], ["Ga", 0.1667, 0.1667, 0.4187], ["Ga", 0.3333, 0.5, 0.4187], ["Ga", 0.5, 0.8333, 0.4187], ["Ga", 0.5, 0.3333, 0.4187], ["Ga", 0.6667, 0.6667, 0.4187], ["Ga", 0.8333, 1.0, 0.4187], ["Ga", 0.6667, 0.1667, 0.4187], ["Ga", 0.8333, 0.5, 0.4187], ["Ga", 0.0, 0.8333, 0.4187], ["Ga", 1.0, 0.3333, 0.4187], ["N", 0.0, 0.5, 0.4055], ["N", 0.1667, 0.8333, 0.4055], ["N", 0.0, 0.0, 0.4055], ["N", 0.1667, 0.3333, 0.4055], ["N", 0.3333, 0.6667, 0.4055], ["N", 0.3333, 0.1667, 0.4055], ["N", 0.5, 0.5, 0.4055], ["N", 0.6667, 0.8333, 0.4055], ["N", 0.5, 0.0, 0.4055], ["N", 0.6667, 0.3333, 0.4055], ["N", 0.8333, 0.6667, 0.4055], ["N", 0.8333, 0.1667, 0.4055], ["Ga", 0.0, 0.5, 0.3651], ["Ga", 0.1667, 0.8333, 0.3651], ["Ga", 0.0, 0.0, 0.3651], ["Ga", 0.1667, 0.3333, 0.3651], ["Ga", 0.3333, 0.6667, 0.3651], ["Ga", 0.3333, 0.1667, 0.3651], ["Ga", 0.5, 0.5, 0.3651], ["Ga", 0.6667, 0.8333, 0.3651], ["Ga", 0.5, 0.0, 0.3651], ["Ga", 0.6667, 0.3333, 0.3651], ["Ga", 0.8333, 0.6667, 0.3651], ["Ga", 0.8333, 0.1667, 0.3651], ["N", 0.1667, 0.6667, 0.3518], ["N", 0.3333, 1.0, 0.3518], ["N", 0.1667, 0.1667, 0.3518], ["N", 0.3333, 0.5, 0.3518], ["N", 0.5, 0.8333, 0.3518], ["N", 0.5, 0.3333, 0.3518], ["N", 0.6667, 0.6667, 0.3518], ["N", 0.8333, 1.0, 0.3518], ["N", 0.6667, 0.1667, 0.3518], ["N", 0.8333, 0.5, 0.3518], ["N", 0.0, 0.8333, 0.3518], ["N", 1.0, 0.3333, 0.3518], ["H", 0.3333, 1.0, 0.3308], ["H", 0.1667, 0.1667, 0.3308], ["H", 0.3333, 0.5, 0.3308], ["H", 0.5, 0.8333, 0.3308], ["H", 0.6667, 0.6667, 0.3308], ["H", 0.6667, 0.1667, 0.3308], ["H", 0.8333, 0.5, 0.3308], ["H", 0.0, 0.8333, 0.3308], ["H", 1.0, 0.3333, 0.3308], ["Ga", 0.0069, 0.5041, 0.0022], ["Ga", 0.1738, 0.836, 0.0063], ["Ga", 0.0043, 0.0082, 0.9979], ["Ga", 0.176, 0.3408, 0.9989], ["Ga", 0.3416, 0.676, 0.0004], ["Ga", 0.3345, 0.1716, 0.9966], ["Ga", 0.5039, 0.5054, 0.9992], ["Ga", 0.6723, 0.8405, 0.9972], ["Ga", 0.5054, 0.0012, 0.9972], ["Ga", 0.6667, 0.3373, 0.9994], ["Ga", 0.8368, 0.6701, 0.0079], ["Ga", 0.8386, 0.1727, 0.9987], ["N", 0.1694, 0.6696, 0.0154], ["N", 0.3391, 0.0057, 0.0119], ["N", 0.1711, 0.1711, 0.0129], ["N", 0.3411, 0.5077, 0.0137], ["N", 0.5086, 0.8414, 0.0136], ["N", 0.5023, 0.3374, 0.0127], ["N", 0.6709, 0.6724, 0.0131], ["N", 0.8365, 0.0049, 0.0124], ["N", 0.6694, 0.1714, 0.0119], ["N", 0.8363, 0.5021, 0.0138], ["N", 0.0054, 0.8385, 0.0128], ["N", 0.0059, 0.3367, 0.0136], ["Ga", 0.1675, 0.6658, 0.0552], ["Ga", 0.3372, 0.0038, 0.0534], ["Ga", 0.1679, 0.1678, 0.0528], ["Ga", 0.3339, 0.5004, 0.0534], ["Ga", 0.5016, 0.835, 0.0532], ["Ga", 0.4998, 0.3338, 0.0529], ["Ga", 0.664, 0.6674, 0.0541], ["Ga", 0.8331, 0.0005, 0.0527], ["Ga", 0.6672, 0.1667, 0.0527], ["Ga", 0.8331, 0.4978, 0.0547], ["Ga", 0.0015, 0.8365, 0.0549], ["Ga", 0.0009, 0.3322, 0.0535], ["N", 0.0, 0.5, 0.0669], ["N", 0.1667, 0.8333, 0.0669], ["N", 0.0, 0.0, 0.0669], ["N", 0.1667, 0.3333, 0.0669], ["N", 0.3333, 0.6667, 0.0669], ["N", 0.3333, 0.1667, 0.0669], ["N", 0.5, 0.5, 0.0669], ["N", 0.6667, 0.8333, 0.0669], ["N", 0.5, 0.0, 0.0669], ["N", 0.6667, 0.3333, 0.0669], ["N", 0.8333, 0.6667, 0.0669], ["N", 0.8333, 0.1667, 0.0669], ["Ga", 0.0, 0.5, 0.1073], ["Ga", 0.1667, 0.8333, 0.1073], ["Ga", 0.0, 0.0, 0.1073], ["Ga", 0.1667, 0.3333, 0.1073], ["Ga", 0.3333, 0.6667, 0.1073], ["Ga", 0.3333, 0.1667, 0.1073], ["Ga", 0.5, 0.5, 0.1073], ["Ga", 0.6667, 0.8333, 0.1073], ["Ga", 0.5, 0.0, 0.1073], ["Ga", 0.6667, 0.3333, 0.1073], ["Ga", 0.8333, 0.6667, 0.1073], ["Ga", 0.8333, 0.1667, 0.1073], ["N", 0.1667, 0.6667, 0.1205], ["N", 0.3333, 1.0, 0.1205], ["N", 0.1667, 0.1667, 0.1205], ["N", 0.3333, 0.5, 0.1205], ["N", 0.5, 0.8333, 0.1205], ["N", 0.5, 0.3333, 0.1205], ["N", 0.6667, 0.6667, 0.1205], ["N", 0.8333, 1.0, 0.1205], ["N", 0.6667, 0.1667, 0.1205], ["N", 0.8333, 0.5, 0.1205], ["N", 0.0, 0.8333, 0.1205], ["N", 1.0, 0.3333, 0.1205], ["Ga", 0.1667, 0.6667, 0.161], ["Ga", 0.3333, 1.0, 0.161], ["Ga", 0.1667, 0.1667, 0.161], ["Ga", 0.3333, 0.5, 0.161], ["Ga", 0.5, 0.8333, 0.161], ["Ga", 0.5, 0.3333, 0.161], ["Ga", 0.6667, 0.6667, 0.161], ["Ga", 0.8333, 1.0, 0.161], ["Ga", 0.6667, 0.1667, 0.161], ["Ga", 0.8333, 0.5, 0.161], ["Ga", 0.0, 0.8333, 0.161], ["Ga", 1.0, 0.3333, 0.161], ["N", 0.0, 0.5, 0.1742], ["N", 0.1667, 0.8333, 0.1742], ["N", 0.0, 0.0, 0.1742], ["N", 0.1667, 0.3333, 0.1742], ["N", 0.3333, 0.6667, 0.1742], ["N", 0.3333, 0.1667, 0.1742], ["N", 0.5, 0.5, 0.1742], ["N", 0.6667, 0.8333, 0.1742], ["N", 0.5, 0.0, 0.1742], ["N", 0.6667, 0.3333, 0.1742], ["N", 0.8333, 0.6667, 0.1742], ["N", 0.8333, 0.1667, 0.1742], ["Ga", 0.0, 0.5, 0.2146], ["Ga", 0.1667, 0.8333, 0.2146], ["Ga", 0.0, 0.0, 0.2146], ["Ga", 0.1667, 0.3333, 0.2146], ["Ga", 0.3333, 0.6667, 0.2146], ["Ga", 0.3333, 0.1667, 0.2146], ["Ga", 0.5, 0.5, 0.2146], ["Ga", 0.6667, 0.8333, 0.2146], ["Ga", 0.5, 0.0, 0.2146], ["Ga", 0.6667, 0.3333, 0.2146], ["Ga", 0.8333, 0.6667, 0.2146], ["Ga", 0.8333, 0.1667, 0.2146], ["N", 0.1667, 0.6667, 0.2279], ["N", 0.3333, 1.0, 0.2279], ["N", 0.1667, 0.1667, 0.2279], ["N", 0.3333, 0.5, 0.2279], ["N", 0.5, 0.8333, 0.2279], ["N", 0.5, 0.3333, 0.2279], ["N", 0.6667, 0.6667, 0.2279], ["N", 0.8333, 1.0, 0.2279], ["N", 0.6667, 0.1667, 0.2279], ["N", 0.8333, 0.5, 0.2279], ["N", 0.0, 0.8333, 0.2279], ["N", 1.0, 0.3333, 0.2279], ["H", 0.3333, 1.0, 0.2489], ["H", 0.1667, 0.1667, 0.2489], ["H", 0.3333, 0.5, 0.2489], ["H", 0.5, 0.8333, 0.2489], ["H", 0.6667, 0.6667, 0.2489], ["H", 0.6667, 0.1667, 0.2489], ["H", 0.8333, 0.5, 0.2489], ["H", 0.0, 0.8333, 0.2489], ["H", 1.0, 0.3333, 0.2489], ["Dy", 0.8478, 0.9638, 0.7623], ["O", 0.3992, 0.8302, 0.8372], ["O", 0.7698, 0.5279, 0.856], ["O", 0.6054, 0.2148, 0.6742], ["Dy", 0.9014, 0.5324, 0.7636], ["Dy", 0.5652, 0.2536, 0.7625], ["N", 0.5306, 0.3763, 0.9129], ["O", 0.2078, 0.2458, 0.907], ["Hf", 0.2057, 0.9865, 0.7716], ["N", 0.2824, 0.1064, 0.6208], ["O", 0.6596, 0.8262, 0.9602], ["N", 0.0462, 0.4865, 0.7887], ["O", 0.077, 0.0842, 0.6736], ["Hf", 0.9513, 0.4967, 0.6984], ["Dy", 0.7765, 0.8664, 0.8854], ["O", 0.6091, 0.8347, 0.7736], ["O", 0.4532, 0.6695, 0.6696], ["O", 0.1357, 0.1705, 0.8327], ["O", 0.4966, 0.0125, 0.6166], ["Dy", 0.5028, 0.8229, 0.9364], ["O", 0.5286, 0.5848, 0.8098], ["O", 0.5139, 0.0065, 0.9591], ["N", 0.0906, 0.0424, 0.7464], ["N", 0.3844, 0.064, 0.8893], ["Hf", 0.7871, 0.1647, 0.8828], ["N", 0.3924, 0.7246, 0.7259], ["N", 0.35, 0.1849, 0.7812], ["Dy", 0.8262, 0.9936, 0.6425], ["O", 0.2207, 0.3759, 0.6728], ["Dy", 0.0363, 0.229, 0.7004], ["Dy", 0.0155, 0.1666, 0.9362], ["O", 0.9012, 0.083, 0.8969], ["O", 0.5947, 0.0722, 0.7463], ["O", 0.1765, 0.4018, 0.7278], ["O", 0.6369, 0.152, 0.8544], ["O", 0.8078, 0.5001, 0.6753], ["Dy", 0.5943, 0.3248, 0.8722], ["O", 0.7393, 0.8182, 0.8413], ["O", 0.4164, 0.3001, 0.8513], ["O", 0.3165, 0.4477, 0.773], ["O", 0.0016, 0.0063, 0.6194], ["O", 0.0987, 0.636, 0.863], ["Hf", 0.6794, 0.5318, 0.9335], ["Dy", 0.0894, 0.8815, 0.6429], ["Dy", 0.2263, 0.1276, 0.8736], ["O", 0.001, 0.0081, 0.9613], ["O", 0.4081, 0.2828, 0.6627], ["Dy", 0.5839, 0.3959, 0.6905], ["O", 0.1683, 0.5956, 0.6825], ["O", 0.3062, 0.5948, 0.9094], ["O", 0.6444, 0.967, 0.6746], ["O", 0.4993, 0.5382, 0.7144], ["O", 0.2995, 0.9148, 0.7462], ["O", 0.7673, 0.7697, 0.7325], ["Dy", 0.9655, 0.8977, 0.7065], ["O", 0.7529, 0.6932, 0.9076], ["Hf", 0.3556, 0.3444, 0.9377], ["Dy", 0.9364, 0.6702, 0.8827], ["Dy", 0.7992, 0.3299, 0.6423], ["N", 0.1993, 0.365, 0.9602], ["Hf", 0.4539, 0.131, 0.6425], ["O", 0.5259, 0.513, 0.9607], ["O", 0.6912, 0.368, 0.961], ["Hf", 0.4761, 0.9742, 0.8682], ["O", 0.6166, 0.2993, 0.6188], ["O", 0.8158, 0.8342, 0.673], ["O", 0.328, 0.7235, 0.7843], ["O", 0.001, 0.8952, 0.8684], ["N", 0.9132, 0.3105, 0.6823], ["Dy", 0.2475, 0.8064, 0.7026], ["Dy", 0.4744, 0.8388, 0.6414], ["O", 0.8443, 0.053, 0.7192], ["Hf", 0.1911, 0.53, 0.9437], ["Dy", 0.286, 0.275, 0.7453], ["Dy", 0.7062, 0.1441, 0.7049], ["O", 0.7129, 0.2497, 0.9089], ["O", 0.6518, 0.8439, 0.6186], ["Dy", 0.5965, 0.6118, 0.7598], ["O", 0.8627, 0.539, 0.9202], ["N", 0.3234, 0.6998, 0.9637], ["Dy", 0.6404, 0.7914, 0.6974], ["O", 0.8966, 0.0802, 0.8004], ["O", 0.0137, 0.5143, 0.9641], ["Hf", 0.4573, 0.8675, 0.7555], ["N", 0.3502, 0.1896, 0.9585], ["O", 0.9864, 0.4635, 0.6189], ["N", 0.6111, 0.9432, 0.8911], ["N", 0.011, 0.7327, 0.6108], ["Dy", 0.5552, 0.7851, 0.8177], ["O", 0.474, 0.2864, 0.7277], ["O", 0.0788, 0.6068, 0.7344], ["Dy", 0.1668, 0.4989, 0.6406], ["Dy", 0.1496, 0.4756, 0.8765], ["Hf", 0.3297, 0.5475, 0.6989], ["Dy", 0.0145, 0.2934, 0.8176], ["Dy", 0.341, 0.3583, 0.8161], ["O", 0.8417, 0.7915, 0.7906], ["Dy", 0.7296, 0.6096, 0.8182], ["O", 0.8244, 0.1668, 0.62], ["O", 0.2211, 0.463, 0.8344], ["O", 0.3164, 0.6693, 0.6164], ["Hf", 0.8576, 0.37, 0.9396], ["Hf", 0.2204, 0.2198, 0.6451], ["O", 0.0139, 0.3805, 0.9152], ["Dy", 0.9702, 0.9494, 0.824], ["O", 0.1921, 0.3383, 0.6173], ["O", 0.7997, 0.3861, 0.7292], ["N", 0.6852, 0.4787, 0.7786], ["O", 0.1247, 0.8595, 0.8057], ["Dy", 0.1831, 0.6961, 0.8206], ["O", 0.9383, 0.3001, 0.8575], ["O", 0.0547, 0.7845, 0.6893], ["Dy", 0.492, 0.1514, 0.9319], ["O", 0.858, 0.2078, 0.9608], ["O", 0.3339, 0.9355, 0.6635], ["Hf", 0.2046, 0.5456, 0.7608]]}, "structure_after_r2scan": {"lattice_angstrom": [[9.567, 5.524, 0.0], [-9.567, 5.524, 0.0], [0.0, 0.0, 48.401]], "sites_fractional": [["Ga", 0.998, 0.4999, 0.5816], ["Ga", 0.1445, 0.8196, 0.5804], ["Ga", 0.996, 0.9991, 0.5787], ["Ga", 0.1666, 0.3302, 0.5796], ["Ga", 0.3299, 0.6692, 0.5786], ["Ga", 0.3167, 0.148, 0.5833], ["Ga", 0.5005, 0.4989, 0.5737], ["Ga", 0.6645, 0.8343, 0.5806], ["Ga", 0.4963, 0.9985, 0.579], ["Ga", 0.656, 0.3258, 0.5809], ["Ga", 0.8587, 0.675, 0.5822], ["Ga", 0.8306, 0.169, 0.5809], ["N", 0.1614, 0.6622, 0.5659], ["N", 0.323, 0.9888, 0.5674], ["N", 0.165, 0.1654, 0.5666], ["N", 0.3334, 0.5013, 0.5665], ["N", 0.4988, 0.8322, 0.5661], ["N", 0.4882, 0.324, 0.5679], ["N", 0.6737, 0.6668, 0.5694], ["N", 0.8291, 0.0015, 0.5668], ["N", 0.6634, 0.1658, 0.5663], ["N", 0.8266, 0.4934, 0.568], ["N", 0.9966, 0.841, 0.5628], ["N", 0.0008, 0.3327, 0.5671], ["Ga", 0.1652, 0.6663, 0.5261], ["Ga", 0.3309, 0.9979, 0.527], ["Ga", 0.1668, 0.166, 0.5264], ["Ga", 0.3315, 0.5001, 0.5255], ["Ga", 0.5002, 0.8338, 0.5261], ["Ga", 0.4982, 0.3295, 0.5263], ["Ga", 0.671, 0.6694, 0.5267], ["Ga", 0.8335, 0.001, 0.5266], ["Ga", 0.667, 0.1666, 0.5263], ["Ga", 0.8328, 0.4992, 0.5272], ["Ga", 0.0001, 0.8346, 0.5246], ["Ga", 0.9997, 0.3333, 0.5268], ["N", 0.0, 0.5, 0.5128], ["N", 0.1667, 0.8333, 0.5128], ["N", 0.0, 0.0, 0.5128], ["N", 0.1667, 0.3333, 0.5128], ["N", 0.3333, 0.6667, 0.5128], ["N", 0.3333, 0.1667, 0.5128], ["N", 0.5, 0.5, 0.5128], ["N", 0.6667, 0.8333, 0.5128], ["N", 0.5, 0.0, 0.5128], ["N", 0.6667, 0.3333, 0.5128], ["N", 0.8333, 0.6667, 0.5128], ["N", 0.8333, 0.1667, 0.5128], ["Ga", 0.0, 0.5, 0.4724], ["Ga", 0.1667, 0.8333, 0.4724], ["Ga", 0.0, 0.0, 0.4724], ["Ga", 0.1667, 0.3333, 0.4724], ["Ga", 0.3333, 0.6667, 0.4724], ["Ga", 0.3333, 0.1667, 0.4724], ["Ga", 0.5, 0.5, 0.4724], ["Ga", 0.6667, 0.8333, 0.4724], ["Ga", 0.5, 0.0, 0.4724], ["Ga", 0.6667, 0.3333, 0.4724], ["Ga", 0.8333, 0.6667, 0.4724], ["Ga", 0.8333, 0.1667, 0.4724], ["N", 0.1667, 0.6667, 0.4591], ["N", 0.3333, 1.0, 0.4591], ["N", 0.1667, 0.1667, 0.4591], ["N", 0.3333, 0.5, 0.4591], ["N", 0.5, 0.8333, 0.4591], ["N", 0.5, 0.3333, 0.4591], ["N", 0.6667, 0.6667, 0.4591], ["N", 0.8333, 1.0, 0.4591], ["N", 0.6667, 0.1667, 0.4591], ["N", 0.8333, 0.5, 0.4591], ["N", 0.0, 0.8333, 0.4591], ["N", 1.0, 0.3333, 0.4591], ["Ga", 0.1667, 0.6667, 0.4187], ["Ga", 0.3333, 1.0, 0.4187], ["Ga", 0.1667, 0.1667, 0.4187], ["Ga", 0.3333, 0.5, 0.4187], ["Ga", 0.5, 0.8333, 0.4187], ["Ga", 0.5, 0.3333, 0.4187], ["Ga", 0.6667, 0.6667, 0.4187], ["Ga", 0.8333, 1.0, 0.4187], ["Ga", 0.6667, 0.1667, 0.4187], ["Ga", 0.8333, 0.5, 0.4187], ["Ga", 0.0, 0.8333, 0.4187], ["Ga", 1.0, 0.3333, 0.4187], ["N", 0.0, 0.5, 0.4055], ["N", 0.1667, 0.8333, 0.4055], ["N", 0.0, 0.0, 0.4055], ["N", 0.1667, 0.3333, 0.4055], ["N", 0.3333, 0.6667, 0.4055], ["N", 0.3333, 0.1667, 0.4055], ["N", 0.5, 0.5, 0.4055], ["N", 0.6667, 0.8333, 0.4055], ["N", 0.5, 0.0, 0.4055], ["N", 0.6667, 0.3333, 0.4055], ["N", 0.8333, 0.6667, 0.4055], ["N", 0.8333, 0.1667, 0.4055], ["Ga", 0.0, 0.5, 0.3651], ["Ga", 0.1667, 0.8333, 0.3651], ["Ga", 0.0, 0.0, 0.3651], ["Ga", 0.1667, 0.3333, 0.3651], ["Ga", 0.3333, 0.6667, 0.3651], ["Ga", 0.3333, 0.1667, 0.3651], ["Ga", 0.5, 0.5, 0.3651], ["Ga", 0.6667, 0.8333, 0.3651], ["Ga", 0.5, 0.0, 0.3651], ["Ga", 0.6667, 0.3333, 0.3651], ["Ga", 0.8333, 0.6667, 0.3651], ["Ga", 0.8333, 0.1667, 0.3651], ["N", 0.1667, 0.6667, 0.3518], ["N", 0.3333, 1.0, 0.3518], ["N", 0.1667, 0.1667, 0.3518], ["N", 0.3333, 0.5, 0.3518], ["N", 0.5, 0.8333, 0.3518], ["N", 0.5, 0.3333, 0.3518], ["N", 0.6667, 0.6667, 0.3518], ["N", 0.8333, 1.0, 0.3518], ["N", 0.6667, 0.1667, 0.3518], ["N", 0.8333, 0.5, 0.3518], ["N", 0.0, 0.8333, 0.3518], ["N", 1.0, 0.3333, 0.3518], ["H", 0.3333, 1.0, 0.3308], ["H", 0.1667, 0.1667, 0.3308], ["H", 0.3333, 0.5, 0.3308], ["H", 0.5, 0.8333, 0.3308], ["H", 0.6667, 0.6667, 0.3308], ["H", 0.6667, 0.1667, 0.3308], ["H", 0.8333, 0.5, 0.3308], ["H", 0.0, 0.8333, 0.3308], ["H", 1.0, 0.3333, 0.3308], ["Ga", 0.0052, 0.5009, 0.0011], ["Ga", 0.1725, 0.8343, 0.0061], ["Ga", 0.0033, 0.005, 0.998], ["Ga", 0.1737, 0.3364, 0.9984], ["Ga", 0.3398, 0.6714, 0.9996], ["Ga", 0.3334, 0.1678, 0.9969], ["Ga", 0.5018, 0.5015, 0.9987], ["Ga", 0.6716, 0.8374, 0.9976], ["Ga", 0.5046, 0.9984, 0.9976], ["Ga", 0.6648, 0.3338, 0.9993], ["Ga", 0.8358, 0.6681, 0.0073], ["Ga", 0.8371, 0.1693, 0.9988], ["N", 0.168, 0.6669, 0.0146], ["N", 0.3387, 0.0025, 0.0123], ["N", 0.1699, 0.1681, 0.0129], ["N", 0.3391, 0.5035, 0.0133], ["N", 0.5063, 0.8373, 0.0134], ["N", 0.5014, 0.335, 0.0128], ["N", 0.669, 0.6685, 0.0129], ["N", 0.8358, 0.0025, 0.0126], ["N", 0.6685, 0.1688, 0.012], ["N", 0.8358, 0.5, 0.0133], ["N", 0.0043, 0.8361, 0.0131], ["N", 0.0047, 0.3346, 0.0133], ["Ga", 0.1673, 0.6653, 0.0546], ["Ga", 0.337, 0.0033, 0.0534], ["Ga", 0.1676, 0.1677, 0.0527], ["Ga", 0.3336, 0.4998, 0.0531], ["Ga", 0.5011, 0.8344, 0.053], ["Ga", 0.4996, 0.3335, 0.0528], ["Ga", 0.6637, 0.6669, 0.0539], ["Ga", 0.8331, 0.0005, 0.0527], ["Ga", 0.667, 0.1663, 0.0526], ["Ga", 0.8332, 0.4976, 0.0543], ["Ga", 0.0013, 0.8361, 0.0548], ["Ga", 0.001, 0.3321, 0.0532], ["N", 0.0, 0.5, 0.0669], ["N", 0.1667, 0.8333, 0.0669], ["N", 0.0, 0.0, 0.0669], ["N", 0.1667, 0.3333, 0.0669], ["N", 0.3333, 0.6667, 0.0669], ["N", 0.3333, 0.1667, 0.0669], ["N", 0.5, 0.5, 0.0669], ["N", 0.6667, 0.8333, 0.0669], ["N", 0.5, 0.0, 0.0669], ["N", 0.6667, 0.3333, 0.0669], ["N", 0.8333, 0.6667, 0.0669], ["N", 0.8333, 0.1667, 0.0669], ["Ga", 0.0, 0.5, 0.1073], ["Ga", 0.1667, 0.8333, 0.1073], ["Ga", 0.0, 0.0, 0.1073], ["Ga", 0.1667, 0.3333, 0.1073], ["Ga", 0.3333, 0.6667, 0.1073], ["Ga", 0.3333, 0.1667, 0.1073], ["Ga", 0.5, 0.5, 0.1073], ["Ga", 0.6667, 0.8333, 0.1073], ["Ga", 0.5, 0.0, 0.1073], ["Ga", 0.6667, 0.3333, 0.1073], ["Ga", 0.8333, 0.6667, 0.1073], ["Ga", 0.8333, 0.1667, 0.1073], ["N", 0.1667, 0.6667, 0.1205], ["N", 0.3333, 1.0, 0.1205], ["N", 0.1667, 0.1667, 0.1205], ["N", 0.3333, 0.5, 0.1205], ["N", 0.5, 0.8333, 0.1205], ["N", 0.5, 0.3333, 0.1205], ["N", 0.6667, 0.6667, 0.1205], ["N", 0.8333, 1.0, 0.1205], ["N", 0.6667, 0.1667, 0.1205], ["N", 0.8333, 0.5, 0.1205], ["N", 0.0, 0.8333, 0.1205], ["N", 1.0, 0.3333, 0.1205], ["Ga", 0.1667, 0.6667, 0.161], ["Ga", 0.3333, 1.0, 0.161], ["Ga", 0.1667, 0.1667, 0.161], ["Ga", 0.3333, 0.5, 0.161], ["Ga", 0.5, 0.8333, 0.161], ["Ga", 0.5, 0.3333, 0.161], ["Ga", 0.6667, 0.6667, 0.161], ["Ga", 0.8333, 1.0, 0.161], ["Ga", 0.6667, 0.1667, 0.161], ["Ga", 0.8333, 0.5, 0.161], ["Ga", 0.0, 0.8333, 0.161], ["Ga", 1.0, 0.3333, 0.161], ["N", 0.0, 0.5, 0.1742], ["N", 0.1667, 0.8333, 0.1742], ["N", 0.0, 0.0, 0.1742], ["N", 0.1667, 0.3333, 0.1742], ["N", 0.3333, 0.6667, 0.1742], ["N", 0.3333, 0.1667, 0.1742], ["N", 0.5, 0.5, 0.1742], ["N", 0.6667, 0.8333, 0.1742], ["N", 0.5, 0.0, 0.1742], ["N", 0.6667, 0.3333, 0.1742], ["N", 0.8333, 0.6667, 0.1742], ["N", 0.8333, 0.1667, 0.1742], ["Ga", 0.0, 0.5, 0.2146], ["Ga", 0.1667, 0.8333, 0.2146], ["Ga", 0.0, 0.0, 0.2146], ["Ga", 0.1667, 0.3333, 0.2146], ["Ga", 0.3333, 0.6667, 0.2146], ["Ga", 0.3333, 0.1667, 0.2146], ["Ga", 0.5, 0.5, 0.2146], ["Ga", 0.6667, 0.8333, 0.2146], ["Ga", 0.5, 0.0, 0.2146], ["Ga", 0.6667, 0.3333, 0.2146], ["Ga", 0.8333, 0.6667, 0.2146], ["Ga", 0.8333, 0.1667, 0.2146], ["N", 0.1667, 0.6667, 0.2279], ["N", 0.3333, 1.0, 0.2279], ["N", 0.1667, 0.1667, 0.2279], ["N", 0.3333, 0.5, 0.2279], ["N", 0.5, 0.8333, 0.2279], ["N", 0.5, 0.3333, 0.2279], ["N", 0.6667, 0.6667, 0.2279], ["N", 0.8333, 1.0, 0.2279], ["N", 0.6667, 0.1667, 0.2279], ["N", 0.8333, 0.5, 0.2279], ["N", 0.0, 0.8333, 0.2279], ["N", 1.0, 0.3333, 0.2279], ["H", 0.3333, 1.0, 0.2489], ["H", 0.1667, 0.1667, 0.2489], ["H", 0.3333, 0.5, 0.2489], ["H", 0.5, 0.8333, 0.2489], ["H", 0.6667, 0.6667, 0.2489], ["H", 0.6667, 0.1667, 0.2489], ["H", 0.8333, 0.5, 0.2489], ["H", 0.0, 0.8333, 0.2489], ["H", 1.0, 0.3333, 0.2489], ["Dy", 0.853, 0.9581, 0.7604], ["O", 0.3919, 0.8144, 0.8354], ["O", 0.7523, 0.5046, 0.8555], ["O", 0.6183, 0.2125, 0.6747], ["Dy", 0.9089, 0.5681, 0.7653], ["Dy", 0.5655, 0.2457, 0.7629], ["N", 0.5215, 0.3591, 0.913], ["O", 0.1969, 0.2182, 0.9077], ["Hf", 0.2151, 0.9704, 0.7734], ["N", 0.2839, 0.1037, 0.6223], ["O", 0.662, 0.822, 0.9607], ["N", 0.0282, 0.488, 0.7906], ["O", 0.0963, 0.1001, 0.6745], ["Hf", 0.9549, 0.52, 0.6983], ["Dy", 0.7599, 0.8426, 0.8818], ["O", 0.617, 0.8175, 0.7722], ["O", 0.4755, 0.6598, 0.6663], ["O", 0.124, 0.141, 0.8332], ["O", 0.4975, 0.008, 0.6169], ["Dy", 0.5062, 0.8175, 0.9367], ["O", 0.5055, 0.5482, 0.8025], ["O", 0.5101, 0.9946, 0.9594], ["N", 0.0966, 0.0196, 0.7487], ["N", 0.3776, 0.0432, 0.8889], ["Hf", 0.783, 0.1486, 0.8827], ["N", 0.4364, 0.7571, 0.7194], ["N", 0.3507, 0.1711, 0.7831], ["Dy", 0.8323, 0.0049, 0.6407], ["O", 0.2374, 0.3878, 0.6726], ["Dy", 0.0565, 0.253, 0.6998], ["Dy", 0.0028, 0.1475, 0.9355], ["O", 0.8895, 0.0565, 0.8961], ["O", 0.6106, 0.0688, 0.7456], ["O", 0.2138, 0.4135, 0.7281], ["O", 0.6311, 0.1355, 0.8545], ["O", 0.8113, 0.5072, 0.6719], ["Dy", 0.5825, 0.3018, 0.8725], ["O", 0.7156, 0.7815, 0.8369], ["O", 0.402, 0.278, 0.8526], ["O", 0.1916, 0.3482, 0.7804], ["O", 0.991, 0.9947, 0.617], ["O", 0.0822, 0.6141, 0.8623], ["Hf", 0.6689, 0.5162, 0.933], ["Dy", 0.0543, 0.8709, 0.6425], ["Dy", 0.213, 0.1026, 0.8737], ["O", 0.9981, 0.9954, 0.9615], ["O", 0.4256, 0.2856, 0.6639], ["Dy", 0.6001, 0.3933, 0.6936], ["O", 0.1966, 0.6095, 0.6823], ["O", 0.2885, 0.5717, 0.9076], ["O", 0.6662, 0.9628, 0.6737], ["O", 0.5313, 0.5542, 0.7127], ["O", 0.3121, 0.9046, 0.7478], ["O", 0.7926, 0.7766, 0.7292], ["Dy", 0.9911, 0.9121, 0.7064], ["O", 0.7378, 0.6751, 0.9061], ["Hf", 0.3447, 0.3239, 0.9378], ["Dy", 0.9196, 0.6484, 0.8817], ["Dy", 0.8077, 0.3415, 0.6428], ["N", 0.1903, 0.3502, 0.9593], ["Hf", 0.4617, 0.1295, 0.6433], ["O", 0.5172, 0.4999, 0.9603], ["O", 0.6868, 0.3585, 0.961], ["Hf", 0.471, 0.9561, 0.8671], ["O", 0.6204, 0.2963, 0.6188], ["O", 0.856, 0.8455, 0.6684], ["O", 0.3312, 0.6946, 0.7818], ["O", 0.9778, 0.8663, 0.8658], ["N", 0.9235, 0.3265, 0.6835], ["Dy", 0.2636, 0.8113, 0.7028], ["Dy", 0.4788, 0.837, 0.643], ["O", 0.8746, 0.066, 0.7189], ["Hf", 0.1849, 0.5172, 0.9427], ["Dy", 0.2684, 0.2506, 0.7491], ["Dy", 0.7155, 0.1306, 0.7035], ["O", 0.7018, 0.2307, 0.9088], ["O", 0.6565, 0.8505, 0.6183], ["Dy", 0.6288, 0.613, 0.7574], ["O", 0.8516, 0.5225, 0.9194], ["N", 0.3229, 0.6832, 0.9624], ["Dy", 0.6649, 0.7779, 0.6924], ["O", 0.8955, 0.0593, 0.7994], ["O", 0.0084, 0.5027, 0.9628], ["Hf", 0.4735, 0.8612, 0.7536], ["N", 0.3451, 0.1734, 0.9588], ["O", 0.9972, 0.4671, 0.619], ["N", 0.6032, 0.9243, 0.8903], ["N", 0.0056, 0.7271, 0.6101], ["Dy", 0.5247, 0.7446, 0.8141], ["O", 0.4684, 0.2891, 0.7302], ["O", 0.0848, 0.5901, 0.7356], ["Dy", 0.1779, 0.5033, 0.6411], ["Dy", 0.1319, 0.4535, 0.8755], ["Hf", 0.3551, 0.5613, 0.6987], ["Dy", 0.0131, 0.2782, 0.8147], ["Dy", 0.322, 0.3275, 0.8172], ["O", 0.8371, 0.7513, 0.7864], ["Dy", 0.7061, 0.5791, 0.8178], ["O", 0.8275, 0.1742, 0.6192], ["O", 0.2175, 0.4509, 0.8349], ["O", 0.323, 0.6736, 0.6165], ["Hf", 0.8478, 0.3542, 0.939], ["Hf", 0.2423, 0.2315, 0.647], ["O", 0.9952, 0.3513, 0.9139], ["Dy", 0.9604, 0.9226, 0.8221], ["O", 0.2006, 0.3387, 0.6178], ["O", 0.7982, 0.4326, 0.7263], ["N", 0.6877, 0.4615, 0.7784], ["O", 0.1162, 0.8367, 0.8052], ["Dy", 0.1727, 0.6762, 0.8215], ["O", 0.931, 0.274, 0.856], ["O", 0.0516, 0.7626, 0.6931], ["Dy", 0.4823, 0.1328, 0.9314], ["O", 0.8514, 0.1956, 0.9608], ["O", 0.3606, 0.9412, 0.6663], ["Hf", 0.1792, 0.5182, 0.7636]]}, "definitions": "The barrier for holes is the channel's valence edge less the insulator's, and that for electrons is the insulator's conduction edge less the channel's. By our own rule, the glass's valence edge passes over one filled level for every 20 anions, which in oxides usually puts it 0.2 to 0.7 eV under the highest, and with nitrogen can put it further. Its conduction edge passes over up to as many empty levels that are spread over fewer than ten atoms.", "run_times": ["r²SCAN and HSE06 on the channel's crystal in our DFT code (4 atoms): 11 s on 16 vCPUs (Intel Xeon).", "melt, quench and vibrations of the glass with PET-MAD, 6 runs (100 atoms): 1,062 to 2,662 s each on 4 vCPUs (AMD EPYC, Intel Xeon).", "r²SCAN relaxation of the glass in our DFT code, 6 runs (100 atoms): 320 to 620 s each on 16 vCPUs (Intel Xeon).", "levels of the glass in our DFT code, once with HSE06 and twice with dielectric-dependent PBE0, 6 runs (100 atoms): 466 to 800 s each on 16 vCPUs (Intel Xeon).", "melt and quench of the insulator on the channel with PET-MAD, 10 runs (284 atoms): 561 to 2,391 s each on 16 vCPUs (AMD EPYC, Intel Xeon).", "r²SCAN relaxation of the stack in our DFT code, 10 runs (374 atoms): 471 to 1,195 s each on 16 vCPUs (Intel Xeon)."]}